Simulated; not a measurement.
{"formula": "K2NaPuF8", "space_group": "I4/mmm", "property": "orbital make-up of the electronic states", "method": {"name": "r²SCAN+U (U = 1 eV on Pu), with Löwdin's projections of the states", "program": "dft", "known_error": "We haven't tested it with a U on an f shell, and without a U another choice of orbitals often changes a share by 10 to 60% of itself, and typically moves a centre by 0.1 eV, or by 0.3 for an early metal's d and 0.7 for a metal's p."}, "notes": ["The DFT code projects the states on free atoms' orbitals, made orthogonal by Löwdin's method, and our own script averages over energy, so counts and shares are approximate.", "A shell's centre is the mean energy of the middle 80% of its filled states, over all its element's atoms, and its marks are the means around their 10% and 90% points. Its count includes its share of the bonds, so a formally empty shell has one too.", "What a shell has below the lowest energy that is counted, as in the 2s bands of N, O and F, is left out, so its count can be short.", "Energies are from the valence-band top, and states are counted down to −12 eV, or −17 for K 3p. A shell may have gaps between its marks, so its centre is a mean and needn't be a level. Weight in a distant band can pull a mark far out, and the centre too.", "The U lowers the filled states of the shell that it acts on and raises the empty ones, so these figures depend on its size.", "In reality the 5f states of Pu are much changed by spin–orbit coupling and by correlation, which are left out, so their figures are only a rough guide.", "The shares of the highest filled and the lowest empty state are means over any states that are degenerate with them. Those within 0.3 eV can differ, since a flatter band nearby can outweigh that state.", "The rest of the states lies in shells that aren't named, such as most elements' outer s, or in no orbital, as between the atoms. Most metals' empty p shells aren't projected on, so their neighbours' counts and shares take in part of that weight.", "The d shell of Pu is wide enough to take in part of the neighbours' states, so its weight in the filled states can be too high.", "The remaining notes are on the crystal's structure and ground state.", "With spin–orbit coupling a gap in r²SCAN+U is usually too narrow, so it needn't be nearer the real one than the gap without.", "r²SCAN+U can choose the wrong magnetic order, or give one to a crystal that really has none."], "caution": "The crystal's structure or ground state is in some doubt; see the notes after the results.", "structure": {"cell": {"a": 5.557, "c": 12.05}, "sites": [["K", "4d", 0, 0.5, 0.25], ["Na", "2a", 0, 0, 0], ["Pu", "2b", 0, 0, 0.5], ["F", "16m", 0.2275, 0.2275, 0.3964]], "relaxed_in": "r²SCAN+U (U = 1 eV on Pu)", "starting_structure": "a calculated one, made by putting other elements into a structure from the Materials Project or the Crystallography Open Database and relaxing it with the learned potential PET-OMat"}, "values": {"filled_shells": {"K 3p": {"electrons_per_atom": 6.0, "centre_eV": -9.21, "lower_mark_eV": -9.3, "upper_mark_eV": -9.1}, "Pu 6d": {"electrons_per_atom": 1.2, "centre_eV": -2.77, "lower_mark_eV": -3.0, "upper_mark_eV": -2.4}, "Pu 5f": {"electrons_per_atom": 4.4, "centre_eV": -1.17, "lower_mark_eV": -2.7, "upper_mark_eV": -0.1}, "F 2p": {"electrons_per_atom": 5.5, "centre_eV": -1.52, "lower_mark_eV": -2.8, "upper_mark_eV": -0.4}}, "shares_within_0.3_eV_of_the_valence_band_top_percent": {"F 2p": 58, "Pu 5f": 40, "the rest": 2}, "shares_within_0.3_eV_of_the_conduction_band_bottom_percent": {"Pu 5f": 80, "F 2p": 17, "the rest": 3}, "shares_of_the_highest_filled_state_percent": {"Pu 5f": 57, "F 2p": 41, "the rest": 2}, "shares_of_the_lowest_empty_state_percent": {"Pu 5f": 83, "F 2p": 14, "the rest": 4}, "other_spins_edge_below_the_valence_band_top_eV": 0.11, "other_spins_edge_above_the_conduction_band_bottom_eV": 1.2, "top_and_bottom_have_opposite_spins": false}, "ground_state": {"method": "r²SCAN+U", "program": "dft", "energy_above_hull_meV_per_atom": 16, "magnetic_order": "ferromagnetic", "kind_of_order_is_decided_in_this_method": false}, "notes_on_the_results": {"notes": ["The highest energy at which K 3p holds most of the states is −9.05 eV, and the next band begins 5.95 eV above that.", "The remaining notes are on the crystal's structure and ground state.", "The ground state's moments on plutonium are the spins alone, without the orbital moments that spin–orbit coupling brings. The real moments on plutonium, and their order, may be quite different, or they may vanish.", "The magnetic order is undecided, since the lowest states are too close to rank with confidence.", "The gap depends on the order: in r²SCAN+U and on the same k-points, another state, with opposed spins and no net moment, has a gap that is 0.09 eV wider.", "The electrons with a U may settle in several states, and this is the lowest that a search found in this cell."]}, "run_times": {"this_property": ["r²SCAN+U single point with density of states (12 atoms, 5×5×5 k-mesh, 11×11×11 k-mesh for the density of states, spin-polarised): 25 s on 16 vCPUs (Intel Xeon)."]}}